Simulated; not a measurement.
{"step": "Ta(HBr)(NH2)Br3* → Ta(NH2)Br3* + HBr*", "face": "ε-TaN(10-11)", "about": "Part of a network of reactions for the thermal atomic layer deposition of TaN on itself. The slab was cut from the crystal at rev-vdW-DF2's lattice (a = 5.210, c = 2.913 Å), and is 9.2 Å thick, with its lowest 58% of atoms held and N outermost. In rev-vdW-DF2 it had the lowest surface energy of 12 endings with the film's own formula, of 4 low-index faces that aren't polar, each in its smallest cell. In rev-vdW-DF2's tests of this slab with Cl, CO and an adatom, a finer k-mesh than the energies' moved an energy of adsorption by up to 0.02 eV (0.7%), a wider cell (where the site was the same) by 0.006 eV (0.3%), and more held layers by 0.03 eV (1.1%), where the percentages are of those energies' mean size. Vibrations are taken on a rigid slab, so by the reduced mass the stretch of a bond to one of its N, other than H's, can be a quarter or more too low. The film is taken to be this form of the crystal, though it may grow in another, or be amorphous.", "method": "Plane-wave PAW DFT in our DFT code. rev-vdW-DF2 made the structures and vibrations, from starts that learned potentials proposed, and r²SCAN+rVV10, optB88-vdW and RPBE are single points on those structures. optB88-vdW is close kin to rev-vdW-DF2, so their agreement shows little, and RPBE has no dispersion, so it binds large fragments too weakly. A star marks what is adsorbed. Each fragment is alone in its cell on a clean face, where a film that grows is crowded and rough. Energies are electronic, with no zero-point energy unless they say so. The slab is Ta48N48, with its lowest 56 atoms held, in a cell of 1.12 nm² by 27.5 Å, with a dipole correction. Its k-mesh is 2×2 shifted for structures and 3×3 shifted for energies, which are extrapolated from a Gaussian smearing of 0.2 eV. Each energy had a search for lower electronic states. rev-vdW-DF2's also tested for a magnet, and the other methods have spin only where it found one. Wavenumbers are with the slab held still, so by the reduced mass the stretch of a bond to one of its atoms is too low, by up to about half where that atom is much the lighter. Reactants and products are each at their lowest found, and apart, from runs that aren't among those timed here. Atoms count as bonded within 1.22 times the sum of their covalent radii plus 0.1 Å, and hollows of different stacking aren't told apart.", "search": "The learned potential PET-MAD began 18 scans and 40 guesses with the bonds half made, and refined the lowest, which it also tried at 24 other places. Another learned potential climbed from 32 copies of the lowest tops. DFT tried 3 of the lowest paths, and a lower one may exist. Moves between sites and conformers are taken to be faster than the step. One calculator jumped between all these structures, which is the likely cause of any warning on its trajectory's energy.", "known_errors": ["Against 15 barriers of small molecules on Ru, Rh, Ir and NiAl, derived from measurements (three are those of functionals that match molecular beams, one of them RPBE), the mean absolute error was 0.41 eV (46% of the mean size) in rev-vdW-DF2, 0.50 (55%) in r²SCAN+rVV10, 0.35 (39%) in optB88-vdW and 0.16 (18%) in RPBE. On average rev-vdW-DF2 put the 7 from the gas 0.56 eV (77%) too low, the 5 splittings on the surface 0.29 eV (31%) too low and the 3 recombinations 0.28 eV (22%) too high. In rev-vdW-DF2, 29 differences between them of over 0.2 eV (0.87 on average) were 58% off, and 86% had the right sign. So rev-vdW-DF2 missed our pass mark (0.2 eV and 25%, with differences under 50% off and 85% right in sign). RPBE met it. Trends between faces are barely tested. No measured case had a halogen, a precursor or a large ligand, or was on Mo or a silicide.", "In all 26 whole reactions that were checked against tabulated enthalpies (of metal halides, carbonyls and RuO₄), all four methods put the way from the gaseous precursor to the film too far uphill, by a mean 1.6 to 1.9 eV a molecule (47% to 57% of the mean size). Their spread doesn't show this error, and how it's shared among the steps is unknown.", "A random 162 steps were searched again on PET-MAD alone, about three times as hard and from another seed. In rev-vdW-DF2 its top was over 0.1 eV lower (about 14% of a typical barrier) in 24, and that much higher in 11. Only 10 of the lower ones were converged saddles that lead to the products, and those were at most 0.5 eV lower.", "As a test of the program alone, VASP made r²SCAN+rVV10 single points on the same structures for 1099 steps of smaller fragments without spin. Its barriers differed from our DFT code's by a mean 0.004 eV (0.6% of their mean size), and by at most 0.03."], "outcome": "In DFT a rough band between a minimum of the reactants and one of the products showed no saddle above both, so the top is the highest minimum on it.", "top_above_the_reactants_eV": {"rev-vdW-DF2": 0.06, "r²SCAN+rVV10": 0.1, "optB88-vdW": 0.07, "RPBE": -0.24, "range": "0.34 eV, 289% of their mean size (0.04 eV without RPBE)"}, "reaction_energy_eV": {"rev-vdW-DF2": -0.96, "r²SCAN+rVV10": -1.06, "optB88-vdW": -0.94, "RPBE": -0.59, "range": "0.47 eV, 53% of their mean size (0.12 eV without RPBE)", "signs": "agree"}, "rates": {"about": "By transition-state theory, at kT/h over the highest in free energy of the top and the two sides, with no tunnelling, diffusion or count of equivalent paths. Where two fragments meet, a constant is per site, and is to be multiplied by both coverages. The adsorbate's atoms vibrate harmonically on a rigid slab, with imaginary modes and those under 50 cm⁻¹ raised to that, which understates the entropy of what is loosely bound.", "°C": [200, 300, 400], "forward": {"rev-vdW-DF2_zero_point_change_to_the_top_eV": -0.02, "rev-vdW-DF2_prefactor_over_the_top_at_300_°C_per_s": "7.4e+13", "log10_rate_constant_per_s": {"rev-vdW-DF2": [13.0, 13.1, 13.1], "r²SCAN+rVV10": [12.8, 13.1, 13.1], "optB88-vdW": [13.0, 13.1, 13.1], "RPBE": [13.0, 13.1, 13.1], "range": [0.2, 0.0, 0.0], "range_without_RPBE": [0.2, 0.0, 0.0]}}, "backward": {"rev-vdW-DF2_zero_point_change_to_the_top_eV": 0.02, "rev-vdW-DF2_prefactor_over_the_top_at_300_°C_per_s": "1.1e+14", "log10_rate_constant_per_s": {"rev-vdW-DF2": [2.6, 4.5, 5.9], "r²SCAN+rVV10": [1.4, 3.6, 5.1], "optB88-vdW": [2.7, 4.6, 6.0], "RPBE": [6.5, 7.7, 8.6], "range": [5.1, 4.1, 3.5], "range_without_RPBE": [1.3, 1.0, 0.9]}}}, "in_rev-vdW-DF2": {"apart": {"Ta(HBr)(NH2)Br3*": "Ta to 1 N and 4 Ta; Br to 1 Ta (×2); N to 1 Ta", "Ta(NH2)Br3*": "Ta to 1 N and 4 Ta; Br to 1 Ta (×2); Br to 2 Ta; N to 1 Ta", "HBr*": "Br to 1 Ta"}, "along_the_path": {"before": {"eV_against_the_top_on_the_structures_mesh": -0.06, "parting_Ta1–Br2_Å": 3.1, "bonded": "Ta to 1 N and 4 Ta; Br to 1 Ta (×2); N to 1 Ta"}, "top": {"eV_against_the_top_on_the_structures_mesh": 0.0, "parting_Ta1–Br2_Å": 4.56, "bonded": "Ta to 1 N and 4 Ta; Br to 1 Ta (×2); N to 1 Ta"}, "after": {"eV_against_the_top_on_the_structures_mesh": 0.0, "parting_Ta1–Br2_Å": 4.56, "bonded": "Ta to 1 N and 4 Ta; Br to 1 Ta (×2); N to 1 Ta"}}, "at_the_top": {"bonds_to_the_slab_Å": {"Ta1–N(s)": [2.21], "Ta1–Ta(s)": [2.83, 3.04, 3.25, 3.27], "Br5–Ta(s)": [2.63], "Br6–Ta(s)": [2.83], "N7–Ta(s)": [2.15]}, "own_bonds_Å": {"Br2–H3": 1.43, "Ta1–Br4": 2.52, "Ta1–Br5": 2.77, "Ta1–Br6": 2.6, "Ta1–N7": 2.23, "N7–H8": 1.03, "N7–H9": 1.03}, "bader_charge_e": -0.72, "bader_charges_e": {"Ta1": 1.44, "Br2": -0.12, "H3": 0.12, "Br4": -0.55, "Br5": -0.55, "Br6": -0.53, "N7": -1.29, "H8": 0.38, "H9": 0.38}, "work_function_eV": {"clean": 4.28, "with_it": 4.42}, "d_band_centre_of_the_bonded_atoms_when_clean_eV": 0.9, "largest_move_of_a_slab_atom_Å": 0.2, "wavenumbers_cm-1": "1 13 33 37 49 49 68 84 84 110 124 133 143 159 167 188 213 238 392 488 603 776 843 1488 2518 3316 3396", "structure_Å": "Ta1 0.00 0.00 1.38; Br2 0.01 2.35 5.28; H3 -0.99 3.11 5.98; Br4 2.13 0.49 2.64; Br5 -0.46 -2.63 2.12; Br6 -2.50 -0.04 2.11; N7 -0.41 2.17 1.65; H8 0.32 2.66 2.19; H9 -1.29 2.28 2.16; Ta(s) 0.89 0.23 -1.30; Ta(s) -2.49 0.18 -0.71; Ta(s) -0.40 -2.37 -0.49; Ta(s) -0.35 2.70 -0.43; N(s) 1.27 -1.27 0.09"}}, "notes": ["In RPBE the top lies below the reactants or the products, so the barrier is only the rise to the higher of those."], "run_times": ["a search for a fragment's poses with the learned potential PET-MAD (105 atoms): 1,739 s on 16 vCPUs (Intel Xeon).", "a search for a step's saddles with the learned potential PET-MAD (105 atoms): 1,760 s on 16 vCPUs (AMD EPYC).", "rev-vdW-DF2 search for a saddle and its ends in our DFT code, with the learned potential PET-MAD choosing the steps, 2 runs (105 atoms): 2,129 to 5,279 s each on 16 vCPUs (Intel Xeon).", "rev-vdW-DF2 relaxation of a slab in our DFT code (96 atoms): 72 s on 16 vCPUs (AMD EPYC).", "rev-vdW-DF2 single point on a slab in our DFT code, with a search for lower electronic states, 3 runs (96 to 105 atoms): 88 to 1,185 s each on 16 vCPUs (AMD EPYC, Intel Xeon).", "r²SCAN+rVV10 single point on a slab in our DFT code, with a search for lower electronic states, 2 runs (96 to 105 atoms): 248 to 280 s each on 16 vCPUs (AMD EPYC).", "optB88-vdW single point on a slab in our DFT code, with a search for lower electronic states, 2 runs (96 to 105 atoms): 92 to 127 s each on 16 vCPUs (AMD EPYC, Intel Xeon).", "RPBE single point on a slab in our DFT code, with a search for lower electronic states, 2 runs (96 to 105 atoms): 83 to 103 s each on 16 vCPUs (AMD EPYC, Intel Xeon).", "searches for saddles and their ends with a learned potential, and not DFT (105 atoms): 64 s on one shared H100.", "rev-vdW-DF2 force constants of an adsorbate by finite differences in our DFT code, 2 runs (105 atoms): 565 to 1,269 s each on 16 vCPUs (AMD EPYC, Intel Xeon)."]}